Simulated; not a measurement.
{"formula": "Li5AmO6", "space_group": "C2/m", "property": "electric field gradients and quadrupole couplings", "method": {"name": "r²SCAN", "program": "dft", "known_error": "In our tests on 74 crystals, none a known magnet or with a U, 83 quadrupole couplings lay typically 10% from the measured ones, but small ones can be far off, and in four salts with nearly degenerate d orbitals Fe's Mössbauer splittings were mostly 1.6 to 3 times too large."}, "notes": ["The gradients are for atoms at rest. Vzz is the tensor's principal value of largest size. A coupling is the size of eQVzz/h, for the isotope's tabulated quadrupole moment Q (Stone, IAEA, INDC(NDS)-0833, 2021). A site's number counts its element's sites in the structure's order.", "Spin–orbit coupling is left out, which can move the gradients at and beside Am. In our tests it moved some heavy elements' by next to nothing, and Bi's in Bi₂Se₃ by over half.", "The gradients are those of the magnetic state, whose order, uneven filling of the orbitals or slight distortion can give a site a gradient or an asymmetry that the structure's symmetry forbids. Where it makes a site's atoms differ, the largest is given. An NQR line leaves out the hyperfine field of that order, which would split it.", "The remaining notes are on the crystal's structure and ground state.", "Nearly all the compounds of Am from which the hull is built are copies of like elements' compounds, so a missing competing phase is likelier than usual.", "A partly filled 5f shell has several states in r²SCAN, and a calculation can end in one that is up to 0.1 eV per atom above the lowest, with another gap and another ranking of the magnetic orders. In our tests against measurement, r²SCAN bound trivalent americium too weakly, by about 0.8 eV for each Am atom, and tetravalent by 0.4. So it can make americium divalent where it really isn't.", "r²SCAN puts the filled 5f levels of americium too high and the empty ones too low, so the real gap may be much wider than r²SCAN's, as it was by 1.5 to 2 eV in our tests of three dioxides.", "r²SCAN can choose the wrong magnetic order, or give one to a crystal that really has none."], "caution": "Some of these results are doubtful; see the notes after them.", "structure": {"cell": {"a": 5.114, "b": 9.109, "c": 5.075, "beta": 108.06}, "sites": [["Li", "2a", 0, 0, 0], ["Li", "4g", 0, 0.3111, 0], ["Li", "4h", 0, 0.1731, 0.5], ["Am", "2d", 0, 0.5, 0.5], ["O", "4i", 0.2635, 0, 0.7282], ["O", "8j", 0.2391, 0.3421, 0.7442]], "relaxed_in": "r²SCAN", "starting_structure": "a guess, made by putting other elements into another crystal's structure, with its cell estimated from like compounds, by learned potentials and a fit to DFT's volumes"}, "values": {"sites": {"Li1": {"Vzz_1e21_V_per_m2": 0.122, "asymmetry": 0.49, "Vzz_axis": "towards a neighbouring O", "isotope": "7Li", "quadrupole_coupling_size_MHz": 0.118, "highest_NQR_line_MHz": 0.061}, "Li2": {"Vzz_1e21_V_per_m2": -0.139, "asymmetry": 0.04, "Vzz_axis": "towards a neighbouring O", "isotope": "7Li", "quadrupole_coupling_size_MHz": 0.135, "highest_NQR_line_MHz": 0.067}, "Li3": {"Vzz_1e21_V_per_m2": -0.096, "asymmetry": 0.23, "Vzz_axis": "towards a neighbouring O", "isotope": "7Li", "quadrupole_coupling_size_MHz": 0.092, "highest_NQR_line_MHz": 0.047}, "Am": {"Vzz_1e21_V_per_m2": null}, "O1": {"Vzz_1e21_V_per_m2": 5.44, "asymmetry": 0.11, "isotope": "17O", "quadrupole_coupling_size_MHz": 3.37, "highest_NQR_line_MHz": 1.01}, "O2": {"Vzz_1e21_V_per_m2": 5.66, "asymmetry": 0.9, "isotope": "17O", "quadrupole_coupling_size_MHz": 3.5, "highest_NQR_line_MHz": 0.942}}}, "ground_state": {"method": "r²SCAN", "program": "dft", "energy_above_hull_meV_per_atom": 9, "magnetic_order": "ferromagnetic", "kind_of_order_is_decided_in_this_method": false}, "notes_on_the_results": {"notes": ["In 10²¹ V/m², Vzz comes out as +43.3 (asymmetry 0.11) at Am. That isn't given as a value, since the f shell may be partly filled, and this calculation can't be relied on for which of its orbitals are filled.", "Where the asymmetry is near 1, Vzz's sign and axis say little.", "The remaining notes are on the crystal's structure and ground state.", "The ground state's moments on americium are the spins alone, without the orbital moments that spin–orbit coupling brings. The real moments on americium, and their order, may be quite different, or they may vanish.", "The magnetic order is undecided, since the lowest states are too close to rank with confidence.", "The gap depends on the order: in r²SCAN and on the same k-points, another state, with opposed spins and no net moment, has a gap that is 0.20 eV wider.", "Spin–orbit coupling takes the ground state's largest spin moment from 2.28 to 0.21 μB."]}, "run_times": {"this_property": ["r²SCAN single point with electric field gradients (12 atoms, 320 k-points, spin-polarised): 19 s on 16 vCPUs (Intel Xeon)."]}}